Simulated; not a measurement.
{"formula": "Sc6Ru5Zn", "space_group": "Immm", "property": "optical response and colour of a metal", "method": {"name": "r²SCAN", "program": "dft", "known_error": "In our tests on 21 metals, its reflectance near 633 nm missed the measured one by 4 percentage points in the median, but by 19 to 28 in copper, TiN and AuAl₂, and in an earlier test by 38 in VN."}, "notes": ["The spectrum is that of independent particles, without local fields or spin–orbit coupling. The free electrons' damping isn't calculated, but taken as 0.1 eV. The transitions between bands are smeared by 0.1 eV, and their lifetimes, which would smooth peaks and dips, are left out.", "A reflectance is a flat surface's at normal incidence, and the colour is that of its mirror reflection in daylight. They and ε are means over polarisations. The film is free-standing and has that mean ε, and the sunlight is AM1.5G. The sphere is far smaller than the wavelength, and a value for a range is a mean over photon energy. The dip is the lowest clear local minimum from 390 to 750 nm, and its place is only rough.", "The lowest plasmon is taken as the first energy at which ε₁ rises through zero with an ε₂ under 2, or under 5 if that zero is sharp. The strongest peak of energy loss can lie far higher. Over 8 eV ε₁ often grazes zero, so the plasmon can be many eV wide, and another zero could have counted. Its energy hasn't been tested against measurement."], "values": {"unscreened_plasma_energy_of_free_electrons_eV": 4.81, "least_unscreened_plasma_energy_over_polarisations_eV": 4.72, "polarisation_of_plasmon_and_onset": "none, as they are those of the mean ε", "lowest_plasmon_eV": 11.55, "interband_onset_eV": null, "reflectance_percent": {"450 nm": 40, "550 nm": 45, "633 nm": 48, "650 nm": 48}, "permittivity_at_633_nm": {"ε1": 0.22, "ε2": 14}, "dip_in_reflectance": {"wavelength_nm": 470, "reflectance_percent": 40}, "interband_ε2": {"0.5 eV": 66, "0.75 eV": 48, "1 eV": 35, "1.25 eV": 22, "1.5 eV": 15, "2 eV": 14, "3 eV": 13, "5 eV": 12}, "colour_CIELAB": {"L*": 73, "a*": 2, "b*": 5, "C*": 5}, "sunlight_absorbed_by_an_opaque_piece_percent": 42, "daylight_through_a_10_nm_film_percent": 33, "width_of_hyperbolic_range_eV": 0.0, "absorption_of_a_small_sphere_in_water_um2_per_um3": {"400 to 700 nm": 16, "700 to 1350 nm": 6.6}, "mean_interband_ε2_from_800_to_2500_nm": 35}, "structure": {"cell": {"a": 4.549, "b": 6.442, "c": 13.559}, "sites": [["Sc", "4g", 0, 0.2379, 0], ["Sc", "8l", 0, 0.2564, 0.329], ["Ru", "2b", 0, 0.5, 0.5], ["Ru", "4i", 0, 0, 0.1671], ["Ru", "4j", 0.5, 0, 0.3374], ["Zn", "2c", 0.5, 0.5, 0]], "relaxed_in": "r²SCAN", "starting_structure": "a calculated one from the Alexandria database"}, "ground_state": {"method": "r²SCAN", "program": "dft", "energy_above_hull_meV_per_atom": 0, "magnetic_order": "none"}, "notes_on_the_results": {"notes": ["The free electrons' plasma energy is 4.81 eV (4.8 along a, 4.9 along b and 4.7 along c). The mean ε₁ first rises through zero at 1.94 eV, but with an ε₂ of 14 that is too damped to count as a plasmon. The lowest zero that is sharp, or has little loss, is the plasmon at 11.55 eV.", "Up to 8 eV, the mean ε₂ of the transitions between bands has a local peak of 20 at 4.1 eV. It is already over 1 at 0.3 eV, the lowest energy that is looked at, so no onset is given. A clear window, in which it stays under 1 just above the plasmon, is looked for only where the plasmon lies under 5 eV.", "At 633 nm, depending on the polarisation, it reflects 46% along a, 49% along b and 48% along c, a contrast of 3 points.", "The absorption of a small sphere of it in water has no strong, clear peak between 0.5 and 5 eV, but rises to 45 μm² per μm³ by 5 eV. The sphere's plasmon needs ε₁ near −3.5 and a small ε₂.", "From 2.06 eV to 2.25 eV, ε₁ is negative for one polarisation and positive for another, and that is the widest of several such stretches. But to count as hyperbolic it has to be larger in size than ε₂ in both, and no such range is 0.05 eV wide. Within that stretch it comes nearest at 2.16 eV, where ε is 1.3 + 12i along a, −0.70 + 15i along b and 1.2 + 14i along c."]}, "run_times": {"this_property": ["r²SCAN single point with independent-particle optics (12 atoms, 320 k-points, 160-point k-mesh for the optics, 196 bands, k·p interpolation between the k-points): 3.1 min on 4 vCPUs (AMD EPYC)."]}}